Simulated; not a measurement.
{"formula": "Ag2MgSnTe4", "space_group": "I-4", "property": "band gap", "method": {"name": "HSE06, without phonons or spin–orbit coupling, but for the values that name the coupling", "program": "dft", "known_error": "In our tests on 80 compounds of Cu or Ag, HSE06 missed the measured gap by 0.35 eV on average, and was usually too narrow."}, "notes": ["The change that spin–orbit coupling makes to the gap is from HSE06 made self-consistent with it."], "structure": {"cell": {"a": 6.453, "c": 12.692}, "sites": [["Ag", "2a", 0, 0, 0], ["Ag", "2c", 0, 0.5, 0.25], ["Mg", "2b", 0, 0, 0.5], ["Sn", "2d", 0, 0.5, 0.75], ["Te", "8g", 0.2482, 0.25, 0.8759]], "relaxed_in": "r²SCAN+rVV10", "starting_structure": "a calculated one from the Alexandria database"}, "values": {"band_gap_eV": 1.09, "gap_type": "direct", "valence_top_at": "Γ", "conduction_bottom_at": "Γ", "least_direct_gap_eV": 1.09, "band_gap_with_spin_orbit_eV": 0.87, "least_direct_gap_with_spin_orbit_eV": 0.87}, "ground_state": {"method": "r²SCAN+rVV10", "program": "dft", "energy_above_hull_meV_per_atom": 35, "band_gap_eV": 0.65, "band_gap_with_spin_orbit_eV": 0.48, "magnetic_order": "none"}, "run_times": {"this_property": ["HSE06 single point with band energies (8 atoms, 75 k-points, bands at 2 k-points): 1.7 min on 16 vCPUs (AMD EPYC).", "HSE06 single point, 2 runs (8 atoms): 19 s (16 k-points) and 70 s (75 k-points) on 16 vCPUs.", "HSE06+SOC single point (8 atoms, 16 k-points): 2.1 min on 16 vCPUs (Intel Xeon).", "Together these used 84 vCPU-minutes."]}}